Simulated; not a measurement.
{"formula": "Mn2FeO4", "space_group": "I4_1/amd", "property": "electric field gradients and quadrupole couplings", "method": {"name": "r²SCAN+U (U = 1.7 eV on Mn and 2.5 eV on Fe)", "program": "dft", "known_error": "In our tests on 74 crystals, none a known magnet or with a U, 83 quadrupole couplings lay typically 10% from the measured ones, but small ones can be far off, and in four salts with nearly degenerate d orbitals Fe's Mössbauer splittings were mostly 1.6 to 3 times too large."}, "notes": ["The gradients are for atoms at rest. Vzz is the tensor's principal value of largest size. A coupling is the size of eQVzz/h, for the isotope's tabulated quadrupole moment Q (Stone, IAEA, INDC(NDS)-0833, 2021).", "The gradients are those of the magnetic state, whose order, uneven filling of the orbitals or slight distortion can give a site a gradient or an asymmetry that the structure's symmetry forbids. Where it makes a site's atoms differ, the largest is given. An NQR line leaves out the hyperfine field of that order, which would split it.", "The remaining notes are on the crystal's structure and ground state.", "In our tests on oxides, the gap in r²SCAN with a U missed measured ones by 0.5 eV on average, and was about as often too wide as too narrow.", "r²SCAN+U can choose the wrong magnetic order, or give one to a crystal that really has none."], "caution": "The crystal's structure or ground state is in some doubt; see the notes after the results.", "structure": {"origin_choice": 2, "cell": {"a": 5.727, "c": 9.431}, "sites": [["Mn", "8c", 0, 0, 0], ["Fe", "4b", 0, 0.25, 0.375], ["O", "16h", 0, 0.0227, 0.7573]], "relaxed_in": "r²SCAN+U (U = 1.7 eV on Mn and 2.5 eV on Fe)", "starting_structure": "a calculated one from the Materials Project"}, "values": {"sites": {"Mn": {"Vzz_1e21_V_per_m2": -1.47, "asymmetry": 0.61, "Vzz_axis": "at 45° to its shortest bond (to O)", "isotope": "55Mn", "quadrupole_coupling_size_MHz": 11.7, "highest_NQR_line_MHz": 3.3}, "Fe": {"Vzz_1e21_V_per_m2": 16.4, "asymmetry": 0.0}, "O": {"Vzz_1e21_V_per_m2": -2.69, "asymmetry": 0.2, "isotope": "17O", "quadrupole_coupling_size_MHz": 1.66, "highest_NQR_line_MHz": 0.495}}}, "ground_state": {"method": "r²SCAN+U", "program": "dft", "energy_above_hull_meV_per_atom": 48, "magnetic_order": "ferrimagnetic"}, "notes_on_the_results": {"notes": ["By Löwdin's projections, Mn's d orbitals hold 5.05 electrons, and dxy + dx²−y² − (dxz + dyz)/2 − dz² is +0.10, with z along the axis of Vzz. These counts move charge from anions to cations, so they compare only between sites with like neighbours, and to about 0.03 electron. A positive imbalance makes Vzz more positive, but uneven p orbitals, which aren't counted, often outweigh it.", "The remaining notes are on the crystal's structure and ground state.", "Another structure of this formula, one from the Materials Project in space group Imma, lies 29 meV per atom below the crystal.", "The electrons with a U may settle in several states, and this is the lowest that a search found in this cell."]}, "run_times": {"this_property": ["r²SCAN+U single point with electric field gradients (14 atoms, 245 k-points, spin-polarised): 35 s on 4 vCPUs (AMD EPYC).", "r²SCAN+U single point (14 atoms, 245 k-points, spin-polarised): 49 s on 4 vCPUs (AMD EPYC).", "Together these used 5.6 vCPU-minutes."]}}